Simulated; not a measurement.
{"material": "amorphous SiO₂/largely crystalline HfO₂ with an oxide layer of 50% Al and 50% Ta", "family": "dipole layers between amorphous silica and largely crystalline hafnia", "design": {"dopant": "Ta", "codopant": "Al", "share": 50}, "added_cations_1e14_per_cm2": {"Al": 3.63, "Ta": 3.63}, "method": "Learned potentials made this structure. NEP89 quenched the two films, and PET-MAD relaxed them, and then, with every mass set to 25 u, melted the middle of the stack at 5000 K, held it at 3200 K for 4.5 ps, cooled it to 1400 K in 9 ps and then to 100 K, and relaxed it. r²SCAN at 500 eV (PAW, Γ point, dipole correction) then relaxed it for up to 12 steps, towards 0.12 eV/Å. Atoms tagged 0 stayed where the potentials put them, and those tagged 2 moved as one body. The undoped stacks' and crystalline oxides' values were calculated beforehand in the DFT code, with the same PAW files. A threshold shift is the vacuum step of a blank, which is the same stack with a layer of HfO₂, less this stack's.", "check_against_measurements": "This method missed its check: for six elements, differences between mean shifts were 0.32 V off, where 0.25 was allowed and predicting no change gives 0.44. That supports a large change's direction, and not its size. The other quantities are unchecked. Measured with Al alone, in other stacks: +40 mV for each 10¹⁴/cm² (Suarez-Segovia et al., IEEE Electron Device Letters), and +0.12 V for 0.56 nm of its oxide (Zheng et al., IEEE Transactions on Electron Devices, 2022).", "limits": "There is no silicon channel, gate metal or fixed charge, and the layer was put at the interface by hand. The potentials have no explicit long-range electrostatics. PET-MAD's energies favour large dipoles more than r²SCAN's do, so it probably exaggerates differences between layers. The slab's free faces can set its gap. The melt's height is fixed by an assumed volume for each oxide, which the added thickness mostly repeats.", "note": "This is one small glass. Its step scatters from glass to glass by 0.6 to 1.2 V, depending on the layer, so only the mean of many is a prediction. A state's shares are as the DFT code divides it among the atoms, and another division would give other shares.", "zero_of_the_shifts": "The blank only adds HfO₂ to HfO₂, which should shift nothing, yet its vacuum step lies 0.26 ± 0.05 V from that of the stack with no layer, for an unknown cause. So the zero of these shifts is unsure by about that much, and those from the blank were mostly more negative than the measured ones.", "threshold_shift_of_all_cells_V": {"mean": 0.101, "standard_error": 0.066, "cells": 125, "mean_from_the_stack_with_no_layer": 0.368}, "r2SCAN": {"vacuum_step_hafnia_less_silica_eV": -2.08, "slab_gap_eV": 4.384, "highest_filled_state_shares": {"O": 0.96, "Si": 0.0, "Hf": 0.03, "Ta": 0.0, "Al": 0.01}, "lowest_empty_state_shares": {"O": 0.35, "Si": 0.0, "Hf": 0.04, "Ta": 0.61, "Al": 0.0}, "threshold_shift_V": 0.657, "largest_force_left_eV_per_angstrom": 0.221, "dopants": {"Al": {"effective_coordination_number": 4.37, "oxygen_bond_angstrom": 1.803, "share_of_its_oxygens_on_Si": 0.2, "share_of_its_oxygens_on_Hf": 0.6}, "Ta": {"effective_coordination_number": 4.44, "oxygen_bond_angstrom": 1.893, "share_of_its_oxygens_on_Si": 0.12, "share_of_its_oxygens_on_Hf": 0.5}}, "Si_O_Si_bridges": 45, "oxygens_on_one_Si": 6, "O_O_bonds": 0}, "structure_from_the_learned_potentials": {"cell_angstrom": [10.5, 10.5, 29.0], "elements": "O O Si O O O O O O Si Si O Si Si Si O O O Si O O O Si O O O Si Si O O Si O O O Si O Si O O Si O O O O O Si O Si O Si Si O O Si Si Si O O O O O Si O O O O Si Si O O O O Hf Hf O Hf O O Hf O Hf O O Hf Hf O Hf O Hf O O O O O O Hf O O O O O Hf O Hf O O Hf Hf O O Hf O O O O O O O O O Hf O O O O Hf O O Hf Hf Hf O O Hf O Hf Hf O O O O O Hf O Ta O O O O O O O O Al Ta Ta O Al Ta O O O Al O O Al O O", "tags": "100001000111110101000100000111101001000111011101100111001001000100101010111212121111222121222211111122111121212122212122121122121111222222221122111111111111111111111111", "positions_angstrom": [[5.622, 4.698, 10.088], [2.27, 1.735, 8.315], [4.449, 5.534, 6.118], [8.019, 7.15, 5.125], [8.524, 3.012, 6.35], [0.589, 4.402, 10.349], [5.318, 6.712, 5.377], [0.569, 9.319, 8.565], [6.514, 10.289, 7.615], [2.846, 0.727, 9.548], [0.334, 7.555, 11.992], [5.699, 8.501, 9.498], [9.723, 2.27, 12.539], [1.067, 10.399, 12.014], [6.81, 8.898, 8.433], [8.33, 2.284, 13.337], [5.598, 1.404, 5.752], [8.318, 9.058, 9.065], [6.651, 0.181, 6.017], [6.735, 7.722, 7.323], [9.37, 0.597, 7.769], [5.866, 9.668, 11.701], [8.494, 4.187, 7.462], [1.124, 5.967, 8.241], [9.398, 8.479, 6.816], [2.342, 7.92, 7.094], [1.857, 1.486, 6.728], [9.57, 3.953, 10.062], [4.571, 0.82, 13.227], [1.794, 7.172, 12.582], [6.919, 2.889, 12.8], [7.057, 4.287, 8.163], [9.922, 7.123, 16.288], [2.818, 5.676, 6.024], [5.484, 4.293, 8.507], [3.664, 5.439, 13.005], [4.62, 2.615, 6.25], [8.17, 0.663, 5.58], [8.886, 5.684, 7.046], [5.633, 8.166, 11.072], [0.169, 9.108, 11.677], [6.665, 6.892, 11.292], [1.88, 10.378, 6.496], [4.193, 7.67, 11.58], [9.349, 2.68, 11.022], [1.205, 5.805, 9.846], [4.791, 5.529, 7.713], [3.13, 6.5, 11.929], [4.199, 0.983, 10.453], [1.972, 9.331, 7.729], [1.638, 6.504, 6.774], [8.41, 5.09, 10.294], [10.47, 0.888, 12.64], [6.913, 5.306, 10.943], [9.27, 1.555, 6.446], [6.573, 7.714, 5.703], [0.208, 6.888, 10.527], [0.367, 1.914, 6.169], [4.869, 4.063, 5.518], [6.336, 1.865, 11.667], [4.868, 2.918, 7.852], [9.285, 6.987, 6.164], [3.149, 9.836, 8.721], [7.016, 4.409, 12.273], [9.59, 3.572, 8.49], [6.321, 9.27, 5.231], [5.221, 0.686, 11.721], [9.541, 9.507, 8.072], [1.673, 0.577, 10.663], [3.066, 2.214, 5.93], [2.694, 5.899, 10.466], [0.346, 6.641, 5.772], [4.577, 4.224, 19.879], [8.335, 4.429, 19.65], [9.945, 0.614, 20.049], [3.04, 0.801, 22.338], [6.516, 0.503, 20.279], [8.289, 9.893, 21.859], [5.024, 9.626, 19.793], [6.538, 7.488, 23.872], [9.883, 1.767, 18.033], [6.025, 2.988, 14.097], [10.292, 3.277, 19.468], [5.126, 1.854, 15.349], [10.039, 6.049, 22.349], [3.035, 4.675, 23.823], [8.293, 3.384, 23.445], [6.265, 8.55, 16.798], [4.791, 8.636, 23.443], [6.767, 8.477, 19.988], [1.291, 7.165, 22.056], [4.788, 1.92, 22.052], [4.79, 7.167, 22.054], [3.037, 9.925, 23.806], [8.427, 8.594, 17.95], [8.268, 9.776, 19.753], [8.238, 3.04, 18.14], [5.673, 2.832, 17.096], [8.447, 5.932, 18.324], [9.957, 8.508, 19.917], [10.038, 7.487, 23.872], [3.04, 6.048, 22.349], [1.564, 8.244, 18.514], [1.373, 4.475, 19.772], [3.051, 10.165, 19.991], [2.925, 3.171, 19.918], [6.539, 6.051, 22.346], [3.071, 10.281, 17.37], [10.043, 2.235, 23.865], [4.808, 0.292, 18.132], [8.29, 8.639, 23.444], [4.025, 4.954, 18.099], [8.294, 4.643, 21.866], [1.294, 1.919, 22.047], [1.285, 9.891, 21.858], [3.972, 3.675, 15.455], [6.542, 9.931, 23.815], [4.662, 7.729, 18.941], [4.795, 9.892, 21.86], [10.044, 4.677, 23.823], [1.073, 9.787, 19.75], [3.04, 2.231, 23.872], [6.31, 3.187, 19.724], [10.093, 5.768, 20.206], [4.785, 4.641, 21.866], [4.789, 3.384, 23.447], [6.546, 5.722, 20.076], [6.54, 4.678, 23.817], [3.076, 6.854, 18.028], [6.727, 7.096, 18.459], [10.17, 7.084, 18.401], [3.441, 8.46, 16.758], [8.288, 7.168, 22.055], [10.041, 0.8, 22.339], [6.539, 2.238, 23.868], [1.29, 8.635, 23.443], [6.539, 0.802, 22.34], [3.042, 7.485, 23.875], [10.039, 9.929, 23.814], [8.291, 1.919, 22.052], [8.462, 8.916, 14.934], [3.019, 5.86, 20.227], [1.292, 3.384, 23.445], [1.29, 4.64, 21.864], [8.835, 7.033, 14.774], [9.54, 0.454, 16.439], [7.829, 0.625, 18.215], [6.086, 5.916, 16.903], [3.465, 0.536, 15.552], [4.583, 8.666, 14.297], [9.74, 7.076, 13.115], [3.896, 6.199, 15.797], [0.187, 3.308, 13.349], [3.583, 10.075, 14.006], [0.024, 4.058, 15.065], [7.982, 9.972, 16.412], [1.258, 5.719, 18.134], [6.706, 2.078, 18.394], [5.353, 7.517, 15.528], [2.15, 10.002, 13.105], [6.882, 6.901, 14.583], [0.134, 2.947, 16.535], [4.985, 4.513, 16.703], [1.269, 0.54, 18.112], [6.652, 0.593, 15.702], [3.218, 5.036, 14.625], [1.509, 5.102, 14.999], [8.963, 5.037, 14.983]]}, "structure_after_r2SCAN": {"cell_angstrom": [10.5, 10.5, 29.0], "elements": "O O Si O O O O O O Si Si O Si Si Si O O O Si O O O Si O O O Si Si O O Si O O O Si O Si O O Si O O O O O Si O Si O Si Si O O Si Si Si O O O O O Si O O O O Si Si O O O O Hf Hf O Hf O O Hf O Hf O O Hf Hf O Hf O Hf O O O O O O Hf O O O O O Hf O Hf O O Hf Hf O O Hf O O O O O O O O O Hf O O O O Hf O O Hf Hf Hf O O Hf O Hf Hf O O O O O Hf O Ta O O O O O O O O Al Ta Ta O Al Ta O O O Al O O Al O O", "tags": "100001000111110101000100000111101001000111011101100111001001000100101010111212121111222121222211111122111121212122212122121122121111222222221122111111111111111111111111", "positions_angstrom": [[5.602, 4.708, 10.086], [2.27, 1.735, 8.315], [4.449, 5.534, 6.118], [8.019, 7.15, 5.125], [8.524, 3.012, 6.35], [0.546, 4.467, 10.37], [5.318, 6.712, 5.377], [0.569, 9.319, 8.565], [6.514, 10.289, 7.615], [2.856, 0.745, 9.529], [0.291, 7.732, 11.906], [5.687, 8.515, 9.492], [9.603, 2.358, 12.616], [0.99, 10.53, 11.952], [6.81, 8.898, 8.433], [8.191, 2.354, 13.394], [5.598, 1.404, 5.752], [8.316, 9.056, 9.063], [6.651, 0.181, 6.017], [6.735, 7.722, 7.323], [9.37, 0.597, 7.769], [5.861, 9.715, 11.687], [8.494, 4.187, 7.462], [1.124, 5.967, 8.241], [9.398, 8.479, 6.816], [2.342, 7.92, 7.094], [1.857, 1.486, 6.728], [9.538, 3.975, 10.07], [4.437, 0.897, 13.108], [1.751, 7.312, 12.472], [6.766, 2.95, 12.864], [7.057, 4.287, 8.163], [9.762, 7.623, 16.343], [2.818, 5.676, 6.024], [5.484, 4.293, 8.507], [3.456, 5.354, 12.766], [4.62, 2.615, 6.25], [8.17, 0.663, 5.58], [8.886, 5.684, 7.046], [5.631, 8.205, 11.07], [0.125, 9.26, 11.478], [6.65, 6.921, 11.291], [1.88, 10.378, 6.496], [4.196, 7.708, 11.595], [9.3, 2.744, 11.076], [1.123, 5.875, 9.834], [4.791, 5.529, 7.713], [3.058, 6.581, 11.819], [4.231, 1.004, 10.375], [1.972, 9.331, 7.729], [1.638, 6.504, 6.774], [8.363, 5.094, 10.312], [10.414, 0.999, 12.658], [6.872, 5.324, 10.96], [9.27, 1.555, 6.446], [6.573, 7.714, 5.703], [0.096, 6.939, 10.512], [0.367, 1.914, 6.169], [4.869, 4.063, 5.518], [6.287, 1.93, 11.682], [4.868, 2.918, 7.852], [9.285, 6.987, 6.164], [3.149, 9.836, 8.721], [6.924, 4.464, 12.322], [9.59, 3.572, 8.49], [6.321, 9.27, 5.231], [5.195, 0.732, 11.678], [9.541, 9.507, 8.072], [1.687, 0.714, 10.658], [3.066, 2.214, 5.93], [2.635, 6.067, 10.34], [0.346, 6.641, 5.772], [4.175, 4.773, 19.857], [7.909, 4.955, 19.66], [9.582, 1.17, 20.048], [2.618, 1.342, 22.332], [5.983, 1.188, 20.073], [7.867, 10.434, 21.853], [4.504, 10.217, 19.756], [6.116, 8.029, 23.866], [9.512, 2.265, 18.028], [5.795, 3.058, 14.122], [9.896, 3.797, 19.483], [4.755, 2.082, 15.429], [9.617, 6.59, 22.343], [2.613, 5.216, 23.816], [7.871, 3.925, 23.439], [5.968, 8.841, 16.764], [4.369, 9.177, 23.437], [6.34, 9.125, 19.935], [0.869, 7.706, 22.05], [4.366, 2.461, 22.046], [4.368, 7.708, 22.048], [2.615, 10.466, 23.8], [8.127, 9.085, 17.954], [7.934, 10.272, 19.734], [7.851, 3.504, 18.215], [5.295, 3.125, 17.19], [8.068, 6.487, 18.364], [9.654, 9.082, 19.902], [9.616, 8.028, 23.866], [2.618, 6.589, 22.343], [1.372, 8.905, 18.542], [0.951, 4.96, 19.804], [2.645, 11.035, 20.276], [2.538, 3.722, 19.944], [6.117, 6.592, 22.34], [2.422, 10.335, 17.031], [9.621, 2.776, 23.859], [3.976, 0.428, 17.96], [7.868, 9.18, 23.438], [3.578, 5.398, 18.002], [7.872, 5.184, 21.86], [0.872, 2.46, 22.041], [0.863, 10.432, 21.852], [3.59, 3.782, 15.468], [6.12, 10.472, 23.809], [4.239, 8.284, 19.009], [4.373, 10.433, 21.854], [9.622, 5.218, 23.817], [0.776, 10.433, 19.753], [2.618, 2.772, 23.866], [5.958, 3.82, 19.762], [9.684, 6.302, 20.23], [4.363, 5.182, 21.86], [4.367, 3.925, 23.441], [6.13, 6.306, 20.117], [6.118, 5.219, 23.811], [2.694, 7.286, 18.181], [6.314, 7.632, 18.487], [9.771, 7.598, 18.462], [2.981, 8.458, 16.568], [7.866, 7.709, 22.049], [9.619, 1.341, 22.333], [6.117, 2.778, 23.862], [0.868, 9.176, 23.437], [6.117, 1.343, 22.334], [2.62, 8.026, 23.869], [9.617, 10.47, 23.808], [7.869, 2.46, 22.046], [8.266, 9.309, 14.941], [2.647, 6.381, 20.219], [0.87, 3.925, 23.439], [0.868, 5.181, 21.858], [8.792, 7.455, 14.764], [9.192, 1.011, 16.357], [7.54, 1.082, 18.195], [5.744, 6.268, 17.076], [3.149, 0.671, 15.361], [4.471, 8.807, 14.255], [9.729, 7.437, 13.124], [4.081, 6.162, 15.355], [0.009, 3.432, 13.454], [3.469, 10.184, 13.885], [-0.105, 4.401, 15.06], [7.736, 10.39, 16.394], [0.852, 6.275, 18.22], [6.359, 2.514, 18.585], [5.295, 7.669, 15.443], [2.011, 10.021, 13.053], [6.879, 7.148, 14.578], [-0.102, 3.462, 16.647], [4.611, 4.854, 16.655], [0.874, 0.964, 18.005], [6.29, 0.848, 15.767], [3.061, 5.11, 14.415], [1.402, 5.41, 14.915], [8.905, 5.462, 14.985]]}, "run_times": ["melt and quench of 2 cells with the learned potential PET-MAD, 64 runs (168 atoms): 2,241 to 5,120 s each on 4 vCPUs (AMD EPYC, Intel Xeon).", "r²SCAN relaxation, 128 runs (168 atoms): 85 to 1,260 s each on 16 vCPUs (AMD EPYC, Intel Xeon).", "HSE06 single point, 3 runs (168 atoms): 426 to 1,190 s each on 16 vCPUs (AMD EPYC, Intel Xeon)."]}